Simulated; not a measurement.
{"step": "Ru(EtCp)2* → Ru(cyclo[C(CHCH3)CHCHCHCH])(EtCp)* + H*", "covered_by": "NH*, 12 in the cell, or 7.5 a nm²", "abbreviations": {"EtCp": "ethylcyclopentadienyl, C7H9"}, "face": "Ru(0001)", "about": "Part of a network of reactions for the thermal atomic layer deposition of Ru on itself. The slab was cut from the crystal at rev-vdW-DF2's lattice (a = 2.711, c = 4.276 Å), and is 6.4 Å thick, with its lowest 50% of atoms held. In rev-vdW-DF2's tests of this slab with Cl, CO and an adatom, a finer k-mesh than the energies' moved an energy of adsorption by up to 0.01 eV (0.5%), a wider cell (where the site was the same) by 0.01 eV (0.6%), and more held layers by 0.07 eV (3.3%), where the percentages are of those energies' mean size.", "method": "Plane-wave PAW DFT in our DFT code. rev-vdW-DF2 made the structures and vibrations, from starts that learned potentials proposed, and r²SCAN+rVV10, optB88-vdW and RPBE are single points on those structures. optB88-vdW is close kin to rev-vdW-DF2, so their agreement shows little. RPBE has no dispersion, so it binds large fragments too weakly, to the slab and to each other. A star marks what is adsorbed. Energies are electronic, with no zero-point energy unless they say so. PET-MAD ran with D3 dispersion. The slab is Ru100, with its lowest 50 atoms held, in a cell of 1.59 nm² by 27.5 Å, with a dipole correction. Its k-mesh is 2×2 shifted for structures and 3×3 shifted for energies, which are extrapolated from a Gaussian smearing of 0.2 eV. Each energy had a search for lower electronic states. rev-vdW-DF2's also tested for a magnet, and the other methods have spin only where it found one. In a bond or a structure the slab's atoms are marked (s) and the layer's (l), and z is from the slab's highest atom under the layer alone. Atoms count as bonded within 1.22 times the sum of their covalent radii plus 0.1 Å, and hollows of different stacking aren't told apart. Wavenumbers are with the slab held still, so by the reduced mass the stretch of a bond to one of its atoms is too low, by up to about half where that atom is much the lighter. The layer is held still too, so the stretch of a heavy atom's bond to one of its light atoms can be several times too low. The layer's copies are spectators, and whatever the equation names is added to them. Every structure has that same count, which stay whole on the slab but are arranged anew, and its energy is taken against the layer alone, as its own search arranged it, which needn't be the lowest way. What is added can squeeze the spectators into the rest of a small cell, which can cost more than on a wide face at this coverage. Only a metal atom that is added, bare or in a complex, may bond to spectators, and not if one of its ligands is their like. Any other bond to one counts as another species, and so as another step. Whether such a layer would form, or last at a process's temperature, isn't tested here. Each reactant and product is at its lowest found, in a cell of its own with the whole layer. But Ru(EtCp)2* was sought by landing the free molecule, so a lower form may lie behind a barrier. A path may pass through such a form, and the values still count from the given one.", "the_layer_alone_in_rev-vdW-DF2": {"copies_by_their_bonds": {"N to 3 Ru": 12}}, "search": "The learned potential PET-MAD began 18 scans and 40 guesses with the bonds half made, tried tops in 64 further arrangements of the spectators, and refined the lowest. DFT tried 2 of its lowest paths, and a lower one may exist. Moves between sites, of the spectators too, are taken to be faster than the step.", "known_errors": ["Against 15 barriers of small molecules on Ru, Rh, Ir and NiAl, derived from measurements (three are those of functionals that match molecular beams, one of them RPBE), the mean absolute error was 0.41 eV (46% of the mean size) in rev-vdW-DF2, 0.50 (55%) in r²SCAN+rVV10, 0.35 (39%) in optB88-vdW and 0.16 (18%) in RPBE. On average rev-vdW-DF2 put the 7 from the gas 0.56 eV (77%) too low, the 5 splittings on the surface 0.29 eV (31%) too low and the 3 recombinations 0.28 eV (22%) too high. In rev-vdW-DF2, 29 differences between them of over 0.2 eV (0.87 on average) were 58% off, and 86% had the right sign. So rev-vdW-DF2 missed our pass mark (0.2 eV and 25%, with differences under 50% off and 85% right in sign). RPBE met it. Trends between faces are barely tested. No measured case had a halogen, a precursor or a large ligand, or was on Mo or a silicide.", "In all 26 whole reactions that were checked against tabulated enthalpies (of metal halides, carbonyls and RuO₄), all four methods put the way from the gaseous precursor to the film too far uphill, by a mean 1.6 to 1.9 eV a molecule (47% to 57% of the mean size). Their spread doesn't show this error, and how it's shared among the steps is unknown.", "That check is of clean faces. Among spectators only two values were checked, water's binding among O on Ru and CO's barrier to burning among O on Rh (with 0.44 of a layer, against the measured 0.5), and the mean absolute error was 0.18 eV (20% of the mean size) in rev-vdW-DF2, 0.33 (37%) in r²SCAN+rVV10, 0.18 (21%) in optB88-vdW and 0.27 (30%) in RPBE. These are too few for a pass.", "A lower arrangement may exist. A fragment that is no step's reactant has seldom had such a start.", "Of 161 random states and tops on covered faces, a search twice as long from another seed found one lower by over 0.1 eV for 29 (18%), by 1.12 eV at most, and only a higher one for 25. It found one for 1 of the 2 that had none.", "In 14 random cases with no spin in the narrower cells, VASP's r²SCAN+rVV10 gave the saddles' heights over their two ends within 0.008 eV of this program's on average (1.0% of their mean size), and 0.04 eV at worst."], "outcome": "The top is a saddle that was converged on DFT's forces, with a negative curvature along its mode. DFT relaxations from its two sides gave the structures before and after it. Those could stop at 0.05 eV/Å, so either may be a shelf and no true minimum.", "top_above_the_reactants_eV": {"covered": {"rev-vdW-DF2": 1.16, "r²SCAN+rVV10": 0.98, "optB88-vdW": 1.36, "RPBE": 1.99, "range": "1.01 eV, 74% of their mean size (0.38 eV without RPBE)"}, "clean": {"rev-vdW-DF2": 0.39, "r²SCAN+rVV10": 0.37, "optB88-vdW": 0.52, "RPBE": 0.7}}, "top_above_the_free_molecule_eV": {"covered": {"rev-vdW-DF2": 0.08, "r²SCAN+rVV10": -0.35, "optB88-vdW": 0.03, "RPBE": 2.42, "range": "2.77 eV, 385% of their mean size (0.43 eV without RPBE)", "signs": "differ"}, "clean": {"rev-vdW-DF2": -1.06, "r²SCAN+rVV10": -1.46, "optB88-vdW": -0.93, "RPBE": 1.27}}, "rise_of_the_top_from_the_clean_face_eV": {"rev-vdW-DF2": 1.14, "r²SCAN+rVV10": 1.11, "optB88-vdW": 0.96, "RPBE": 1.15, "range": "0.19 eV, 17% of their mean size (0.18 eV without RPBE)", "signs": "agree"}, "rates": {"about": "By transition-state theory, at kT/h over the highest in free energy of the top and the two sides, with no tunnelling, diffusion or count of equivalent paths. Where two fragments meet, a constant is per site, and is to be multiplied by both coverages. The adsorbate's atoms vibrate harmonically on a rigid slab, with imaginary modes and those under 50 cm⁻¹ raised to that, which understates the entropy of what is loosely bound. They leave out the layer's own vibrations and the entropy of its arrangements. The products apart have no energy here, so no rise to them is counted.", "°C": [200, 300, 400], "forward": {"rev-vdW-DF2_zero_point_change_to_the_top_eV": -0.19, "rev-vdW-DF2_prefactor_over_the_top_at_300_°C_per_s": "1.9e+12", "log10_rate_constant_per_s": {"rev-vdW-DF2": [1.9, 3.8, 5.1], "r²SCAN+rVV10": [3.9, 5.4, 6.5], "optB88-vdW": [-0.2, 2.0, 3.6], "RPBE": [-6.9, -3.5, -1.1], "range": [10.8, 8.9, 7.6], "range_without_RPBE": [4.1, 3.4, 2.9]}}, "from_the_gas": {"about": "Of an ideal gas that is trapped at every collision, and then either leaves or takes this step, on 15 sites a nm². It assumes a free way to where the path begins, which may be a ready hole in the layer, so the real chance may be orders of magnitude lower.", "collisions_per_site_and_s_at_10_Pa": [4800.0, 4300.0, 4000.0], "log10_chance_per_collision_if_the_way_in_is_free": {"rev-vdW-DF2": [-5.2, -5.2, -5.1], "r²SCAN+rVV10": [-0.8, -1.5, -1.9], "optB88-vdW": [-4.7, -4.8, -4.7], "RPBE": [-30.2, -25.8, -22.6], "range": [29.4, 24.3, 20.7], "range_without_RPBE": [4.4, 3.7, 3.2]}}}, "in_rev-vdW-DF2": {"apart": {"Ru(EtCp)2*": "it lies clear of the slab"}, "along_the_path": {"before": {"eV_against_the_top_on_the_structures_mesh": -0.71, "parting_C22–H24_Å": 1.12, "bonded": "no bond to the slab"}, "top": {"eV_against_the_top_on_the_structures_mesh": 0.0, "parting_C22–H24_Å": 1.57, "bonded": "C to 1 Ru; H to 1 Ru"}, "after": {"eV_against_the_top_on_the_structures_mesh": -0.41, "parting_C22–H24_Å": 2.31, "bonded": "C to 1 Ru; H to 3 Ru"}}, "at_the_top": {"bonds_to_the_slab_Å": {"C22–Ru(s)": [2.4], "H24–Ru(s)": [1.73]}, "own_bonds_Å": {"C2–C6": 1.53, "Ru1–C9": 2.19, "C6–C9": 1.5, "Ru1–C10": 2.19, "C9–C10": 1.44, "Ru1–C12": 2.19, "C10–C12": 1.43, "Ru1–C14": 2.19, "C12–C14": 1.43, "Ru1–C16": 2.18, "C9–C16": 1.44, "C14–C16": 1.43, "C18–C22": 1.52, "Ru1–C25": 2.23, "C22–C25": 1.48, "Ru1–C26": 2.21, "C25–C26": 1.44, "Ru1–C28": 2.19, "C26–C28": 1.44, "Ru1–C30": 2.18, "C28–C30": 1.43, "Ru1–C32": 2.2, "C25–C32": 1.45, "C30–C32": 1.44}, "bader_charge_e": -0.23, "bader_charges_e": {"Ru1": 0.6, "C2": 0.03, "C6": 0.08, "C9": -0.09, "C10": -0.12, "C12": -0.1, "C14": -0.1, "C16": -0.11, "C18": 0.03, "C22": -0.1, "C25": -0.09, "C26": -0.13, "C28": -0.1, "C30": -0.12, "C32": -0.18}, "work_function_eV": {"the_layer_alone": 3.21, "with_it": 3.08}, "wavenumbers_cm-1": "951i 26 31 39 51 59 76 97 111 117 168 181 196 230 249 270 308 315 356 362 376 397 416 433 453 472 537 557 575 588 622 624 715 756 769 778 781 791 798 808 818 828 844 860 872 887 889 964 970 994 1005 1016 1023 1028 1034 1040 1042 1059 1063 1166 1190 1210 1214 1247 1267 1301 1322 1329 1345 1350 1355 1361 1367 1380 1419 1424 1435 1441 1448 1451 1460 1620 2904 2914 2932 2941 2969 2991 2998 3000 3002 3104 3119 3120 3127 3128 3137 3139 3145", "to_the_nearest_spectators_Å": ["H20–H(l) 2.12", "H23–N(l) 2.47", "H33–N(l) 2.62"], "structure_Å": "Ru1 0.00 0.00 4.54; C2 -2.83 -2.49 4.90; H3 -2.24 -2.37 3.97; H4 -3.85 -2.81 4.64; H5 -2.37 -3.31 5.48; C6 -2.85 -1.19 5.69; H7 -3.42 -0.42 5.14; H8 -3.40 -1.35 6.64; C9 -1.49 -0.64 6.01; C10 -0.28 -1.38 6.22; H11 -0.19 -2.47 6.16; C12 0.77 -0.47 6.54; H13 1.80 -0.73 6.75; C14 0.22 0.86 6.54; H15 0.76 1.78 6.75; C16 -1.17 0.75 6.21; H17 -1.88 1.58 6.14; C18 1.18 -3.31 3.28; H19 1.17 -4.37 2.96; H20 2.23 -2.99 3.40; H21 0.72 -3.24 4.28; C22 0.41 -2.46 2.29; H23 -0.61 -2.84 2.19; H24 1.55 -2.41 1.21; C25 0.38 -1.01 2.59; C26 1.49 -0.15 2.92; H27 2.52 -0.47 3.04; C28 1.02 1.20 3.02; H29 1.64 2.08 3.21; C30 -0.39 1.20 2.77; H31 -1.04 2.08 2.75; C32 -0.79 -0.15 2.49; H33 -1.81 -0.49 2.33; Ru(s) 0.46 -2.77 -0.08; H(l) 3.18 -4.46 2.21; N(l) -2.24 -4.39 1.17; N(l) -3.59 -2.01 1.16"}}, "notes": ["Ru(EtCp)2* is bound differently on the clean face (C to 1 Ru (×3); H to 1 Ru), so the two faces' values are of unlike states.", "In RPBE the reactant lies above the free molecule at this structure, so barriers and rates from that state mean little there."], "doubts": ["The barrier to getting through the layer from the gas has no estimate here, and may be what limits this step."], "run_times": ["a search for a fragment's layers with the learned potential PET-MAD (162 atoms): 2,599 s on 16 vCPUs (AMD EPYC).", "anneals by molecular dynamics, and relaxations with a learned potential, and not DFT (124 atoms): 93 s on one shared H100.", "relaxations with a learned potential, and not DFT (124 atoms): 1 s on one shared H100.", "rev-vdW-DF2 relaxation of a slab in our DFT code, 4 runs (124 atoms): 105 to 121 s each on 16 vCPUs (AMD EPYC).", "rev-vdW-DF2 single point on a slab in our DFT code, with a search for lower electronic states, 3 runs (124 atoms): 66 to 900 s each on 16 vCPUs (AMD EPYC).", "a search for a fragment's poses with the learned potential PET-MAD (133 atoms): 593 s on 16 vCPUs (AMD EPYC).", "a search for a step's saddles with the learned potential PET-MAD, 2 runs (133 to 157 atoms): 1,042 to 2,165 s each on 16 vCPUs (AMD EPYC).", "a search for a fragment's poses among spectators with the learned potential PET-MAD (157 atoms): 578 s on 16 vCPUs (AMD EPYC).", "rev-vdW-DF2 search for a saddle and its ends in our DFT code, with the learned potential PET-MAD choosing the steps (157 atoms): 2,563 s on 16 vCPUs (AMD EPYC).", "r²SCAN+rVV10 single point on a slab in our DFT code, with a search for lower electronic states, 2 runs (124 to 157 atoms): 358 to 540 s each on 16 vCPUs (AMD EPYC).", "optB88-vdW single point on a slab in our DFT code, with a search for lower electronic states, 2 runs (124 to 157 atoms): 111 to 210 s each on 16 vCPUs (AMD EPYC).", "RPBE single point on a slab in our DFT code, with a search for lower electronic states, 2 runs (124 to 157 atoms): 78 to 131 s each on 16 vCPUs (AMD EPYC).", "a run of our DFT code that needed more memory (157 atoms): 463 s on 16 vCPUs (AMD EPYC).", "rev-vdW-DF2 single point on a slab in our DFT code, with a search for lower electronic states (157 atoms): 678 s on 32 vCPUs (AMD EPYC).", "rev-vdW-DF2 force constants of an adsorbate by finite differences in our DFT code, 6 runs (157 atoms): 1,737 to 2,087 s each on 16 vCPUs (AMD EPYC)."]}